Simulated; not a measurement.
{"formula": "Ag2CdSiTe3S", "space_group": "Cm", "property": "lattice thermal conductivity", "of": {"temperature_K": 300}, "method": {"name": "the phonons' Boltzmann equation with three-phonon, four-phonon and isotope scattering, and wave-like tunnelling between branches, on forces from r²SCAN+rVV10", "program": "The DFT code, phono3py 4.13 and FourPhonon 1.3, with our own scripts for the force constants", "known_error": "In our test of r²SCAN near 300 K on 7 crystals with such strongly damped phonons, it was typically a factor of 1.4 from the measured value, and mostly too low."}, "notes": ["Te and S are ordered here on sites with like surroundings, over which a real sample may mix them at random. The conductivity is the ordered model's. Scattering by disorder is left out, so the disordered alloy's may be several times lower, above all where it mixes unlike masses.", "The conductivity is a mean over directions, for the perfect lattice as it is at 0 K, whether or not that survives to this temperature.", "The force constants were fitted to the forces in 178 randomly displaced supercells, with Born charges found by perturbation theory with r²SCAN.", "The strongest bonds set the cubic forces' share, which says little of a loosely held atom.", "The carriers' medians are weighted by the heat that each mode carries, and that of the free path needn't be the product of the other two. These medians follow whichever modes still carry the heat, so more scattering can raise them.", "Branches are counted from the lowest at each wavevector.", "The phonons' mesh has 1,458 wavevectors, and a listed mode's share of the heat is that of all its equivalent wavevectors together. The modes nearest Γ also stand for the longer waves that the mesh misses, so their shares, and those of the lowest frequencies, depend on the mesh. The four-phonon rates are sampled at random, so the lifetime and share of a mode that is scattered mostly that way can be far off.", "Tunnelling between branches is in the conductivity, and is left out of the shares of the heat and of the medians.", "The grains' walls are taken to scatter every phonon. The values by axis within one grain have the bulk crystal's tunnelling.", "An element's sites are numbered in the order in which the structure lists them.", "Wavevectors q are in the reciprocal axes of the conventional cell. After ≡ comes the shortest equivalent one.", "The values leave out spin–orbit coupling.", "The remaining notes are on the crystal's structure and ground state.", "r²SCAN+rVV10 puts Cu's and Ag's filled d levels too high, so such a compound's gap is typically 0.6 to 1.1 eV too narrow, and can close."], "caution": "Some of these results are doubtful; see the notes after them.", "structure": {"cell": {"a": 8.512, "b": 8.705, "c": 7.389, "beta": 124}, "sites": [["Ag", "4b", 0, 0.221, 0], ["Cd", "2a", 0.5042, 0, 0.465], ["Si", "2a", 0.0198, 0, 0.4628], ["Te", "2a", 0.6597, 0, 0.2077], ["Te", "4b", 0.1175, 0.2275, 0.7153], ["S", "2a", 0.1288, 0, 0.2621]], "relaxed_in": "r²SCAN+rVV10", "starting_structure": "a calculated one from the Open Quantum Materials Database"}, "values": {"conductivity_W_per_m_K": 0.56, "conductivity_by_axis_W_per_m_K": {"a": 0.62, "b": 0.57, "c": 0.58}, "principal_conductivities_W_per_m_K": [0.49, 0.57, 0.64], "isotopically_pure_conductivity_W_per_m_K": 0.57, "conductivity_in_100_nm_grains_W_per_m_K": 0.44, "conductivity_by_axis_within_one_100_nm_grain_W_per_m_K": {"a": 0.47, "b": 0.46, "c": 0.43}, "frequency_below_which_heat_is_carried_in_100_nm_grains_cm-1": {"50%": 25, "90%": 83}, "percent_of_heat_by_the_lowest_three_branches_in_100_nm_grains": 59, "lattice_thermal_diffusivity_mm2_per_s": 0.41, "isochoric_heat_capacity_MJ_per_m3_K": 1.38, "heat_carriers": {"median_free_path_nm": 23, "median_speed_km_per_s": 1.4, "median_lifetime_ps": 14, "percent_of_heat_capacity_that_carries_half_the_heat": 0.36}, "frequency_below_which_heat_is_carried_cm-1": {"50%": 19, "90%": 74}, "percent_of_heat_by_frequency_cm-1": {"0 to 20": 54, "20 to 40": 22, "40 to 60": 11, "60 to 80": 6, "80 to 100": 2, "100 to 120": 1, "over 120": 4}, "percent_of_heat_by_branch": {"1": 25, "2": 31, "3": 14, "4": 3, "5": 4, "6": 5, "7 to 24": 18}, "modes_that_carry_the_most_heat": [{"branch": 1, "at": "q = (1/9, 1/9, 0)", "equivalent_wavevectors": 4, "frequency_cm-1": 10, "speed_km_per_s": 1.9, "lifetime_ps": 66, "percent_of_heat": 3.9}, {"branch": 2, "at": "q = (1/9, 0, −1/9)", "equivalent_wavevectors": 2, "frequency_cm-1": 8, "speed_km_per_s": 1.5, "lifetime_ps": 140, "percent_of_heat": 3.3}, {"branch": 2, "at": "q = (1/9, 0, 0)", "equivalent_wavevectors": 2, "frequency_cm-1": 8, "speed_km_per_s": 1.9, "lifetime_ps": 84, "percent_of_heat": 3.1}, {"branch": 1, "at": "q = (0, 1/9, 0)", "equivalent_wavevectors": 2, "frequency_cm-1": 5, "speed_km_per_s": 1.3, "lifetime_ps": 190, "percent_of_heat": 2.5}, {"branch": 2, "at": "q = (0, 1/9, 0)", "equivalent_wavevectors": 2, "frequency_cm-1": 8, "speed_km_per_s": 1.9, "lifetime_ps": 71, "percent_of_heat": 2.2}, {"branch": 1, "at": "q = (1/9, 1/9, −1/9)", "equivalent_wavevectors": 4, "frequency_cm-1": 9, "speed_km_per_s": 1.6, "lifetime_ps": 47, "percent_of_heat": 2.1}, {"branch": 2, "at": "q = (0, 1/9, 1/9)", "equivalent_wavevectors": 4, "frequency_cm-1": 12, "speed_km_per_s": 1.4, "lifetime_ps": 58, "percent_of_heat": 2.1}, {"branch": 3, "at": "q = (1/9, 0, 0)", "equivalent_wavevectors": 2, "frequency_cm-1": 19, "speed_km_per_s": 3.3, "lifetime_ps": 18, "percent_of_heat": 2.1}], "heat_capacity_weighted_anharmonic_linewidth_percent_of_frequency": 6.1, "cubic_forces_at_classical_thermal_displacements_percent_of_harmonic": 23, "four_phonon_percent_of_heat_carrying_phonons_scattering": 27, "tunnelling_percent_of_conductivity": 18}, "ground_state": {"method": "r²SCAN+rVV10", "program": "dft", "energy_above_hull_meV_per_atom": 63, "magnetic_order": "none"}, "notes_on_the_results": {"notes": ["The direction of the lowest principal value lies 17° from the normal to a and b.", "The conductivity would be 36% higher without four-phonon scattering, and unchanged in the relaxation-time approximation.", "Our own correction for the longest sound waves, which phono3py's mesh samples poorly, gives 13% of the conductivity.", "Tunnelling isn't calculated again for the mean values without four-phonon scattering, with one isotope of each element and in grains, but is held at 0.10 W/(m K).", "By the fitted force constants, the lowest optical mode at Γ is 27 cm⁻¹, with 44% of its kinetic energy on Ag, 34% on Te (25% on Te2) and 21% on Cd; and the lowest mode of the waves that double the cell, at the zone-boundary point q = (1, 0, 0) ≡ (0, 1, 0), is 17 cm⁻¹, with 62% of its kinetic energy on Ag and 36% on Te (28% on Te2). Under 40 cm⁻¹ the fit can be off by tens of cm⁻¹, and can hide a weak instability.", "At 300 K its phonons are strongly damped. Heat then also shifts their frequencies, which is left out, and can change the value by a third or more.", "A separate calculation of its harmonic spectrum, by frozen waves, found no imaginary mode at its own wavevectors."]}, "run_times": {"this_property": ["Drawing of randomly displaced supercells: 2 s on 4 vCPUs (AMD EPYC).", "r²SCAN+rVV10 single point, 160 runs: from 8 s (24 atoms, 12 k-points) to 34 s (40 atoms, 16 k-points) on 16 vCPUs (AMD EPYC), summing to 36 min.", "r²SCAN+rVV10 single point, 22 runs (24 atoms, 9 k-points): 22 to 29 s each on 4 vCPUs (AMD EPYC), summing to 10 min.", "r²SCAN DFPT permittivity and Born charges with their ground state (8 atoms, 100 k-points, further k-points of its own for the field's response): 2.5 min on 16 vCPUs (AMD EPYC).", "phono3py and FourPhonon, phonon Boltzmann transport with three-phonon scattering and randomly sampled four-phonon processes, after a fit of force constants to given forces (8 atoms, 1,458 three-phonon q-points): 5.9 min on 16 vCPUs (AMD EPYC).", "Together these used 12 vCPU-hours."]}}